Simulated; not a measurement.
{"formula": "AgAu", "space_group": "P4/mmm", "property": "orbital make-up of the electronic states", "method": {"name": "r²SCAN, with Löwdin's projections of the states", "program": "our DFT code", "known_error": "In our tests on 61 crystals, our DFT code and VASP agreed within 0.05 eV on a centre and 1 point on a share nine times in ten, but another choice of orbitals often changes a share by 10 to 60% of itself, and typically moves a centre by 0.1 eV, or by 0.3 for an early metal's d and 0.7 for a metal's p."}, "notes": ["Our DFT code projects the states on free atoms' orbitals, made orthogonal by Löwdin's method, and our own script averages over energy, so counts and shares are approximate.", "A shell's centre is the mean energy of the middle 80% of its filled states, over all its element's atoms, and its marks are the means around their 10% and 90% points. Its count includes its share of the bonds, so a formally empty shell has one too.", "Energies are from the Fermi level, and states are counted down to −12 eV. A shell may have gaps between its marks, so its centre is a mean and needn't be a level. Weight in a distant band can pull a mark far out, and the centre too.", "Densities of states are of both spins, and are converged to about 5%, except beside narrow peaks and in dips. Those at the Fermi level are averaged over about 0.1 eV, so beside a steep edge they take in its tail.", "These states are calculated without spin–orbit coupling, which would split Au 5d."], "caution": "Some of these results are doubtful; see the notes after them.", "structure": {"cell": {"a": 2.886, "c": 4.171}, "sites": [["Ag", "1a", 0, 0, 0], ["Au", "1d", 0.5, 0.5, 0.5]], "relaxed_in": "r²SCAN", "starting_structure": "a calculated one from the Alexandria database"}, "values": {"filled_shells": {"Ag 4d": {"electrons_per_atom": 9.9, "centre_eV": -4.66, "lower_mark_eV": -6.3, "upper_mark_eV": -3.0}, "Au 5d": {"electrons_per_atom": 9.8, "centre_eV": -4.37, "lower_mark_eV": -6.3, "upper_mark_eV": -2.7}}, "states_at_the_fermi_level_per_eV_per_atom": 0.26, "mean_states_per_eV_per_atom_in_ranges_from_the_fermi_level": {"−1.5 to 0 eV": 0.24, "−0.3 to 0 eV": 0.22, "0 to 0.3 eV": 0.27, "0 to 1.5 eV": 0.26}, "shares_at_the_fermi_level_percent": {"Au 5d": 14, "Ag 4d": 8, "the rest": 78}, "states_at_the_fermi_level_per_eV_per_atom_of_its_element": {"Ag 4d": 0.041, "Au 5d": 0.075}}, "ground_state": {"method": "r²SCAN", "program": "our DFT code", "energy_above_hull_meV_per_atom": 0, "magnetic_order": "none"}, "notes_on_the_results": {"notes": ["Within 1.5 eV of the Fermi level the density of states, per eV and atom and averaged over about 0.1 eV, is highest (0.28) at −0.85 eV. Within 1.5 eV of the Fermi level it is lowest (0.22) at −0.15 eV.", "The rest of the states lies in shells that aren't named, such as most elements' outer s, or in no orbital, as between the atoms. At the Fermi level it is so large that the named shells are a poor description. Most metals' empty p shells aren't projected on, so their neighbours' counts and shares take in part of that weight."]}, "run_times": {"this_property": ["Our DFT code, r²SCAN single point with density of states (2 atoms, 1,296 k-points, 8,464-point k-mesh for the density of states): 11 s on 4 vCPUs (AMD EPYC)."]}}